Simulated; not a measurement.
{"formula": "Ba2Ir3PdSb4", "space_group": "P-4m2", "property": "relaxed structure and formation energy", "method": {"name": "r²SCAN", "program": "our DFT code", "known_error": "On compounds other than oxides and halides in our tests, it missed measured formation enthalpies by 0.06 eV per atom and volumes by 1.6% on average. Its competing phases and elements may have used any of our builds. Put on one zero, their energies agreed within 0.13 meV per atom in nine of ten, but about one magnetic run in fifty ended in another state."}, "notes": ["A learned potential took the relaxation's first steps, and DFT finished it. No distortion of lower symmetry was looked for, except any that an order of spins or orbitals brings, so the crystal may be unstable against one.", "The values with spin–orbit coupling rest on a further run, with no atom moved. All the others leave it out. In our tests on six compounds, our DFT code and VASP differed by 0.01 eV per atom on average in the coupling's effect on the formation energy.", "The hull is built from a list of measured and predicted phases of these elements, in the same method. Most of those were relaxed by a learned potential and then loosely by DFT, which in a few left the potential's cell as it was.", "In our tests the cohesive energies of 22 transition metals missed by 0.4 eV per atom on average, and a compound carries its elements' errors in proportion.", "The states at the Fermi level are averaged over about 0.1 eV.", "A label such as Ir1 counts that element's sites, in the structure's order.", "Our list of phases has no other structure of this formula, so none was compared."], "structure": {"cell": {"a": 4.738, "c": 10.439}, "sites": [["Ba", "2g", 0, 0.5, 0.2494], ["Ir", "1a", 0, 0, 0], ["Ir", "2g", 0, 0.5, 0.6174], ["Pd", "1b", 0.5, 0.5, 0], ["Sb", "1c", 0.5, 0.5, 0.5], ["Sb", "1d", 0, 0, 0.5], ["Sb", "2g", 0, 0.5, 0.8734]], "relaxed_in": "r²SCAN", "before_relaxation": {"source": "a calculated one from the Alexandria database", "space_group": "P-4m2", "cell": {"a": 4.752, "c": 10.586}, "sites": [["Ba", "2g", 0, 0.5, 0.2495], ["Ir", "1a", 0, 0, 0], ["Ir", "2g", 0, 0.5, 0.6187], ["Pd", "1b", 0.5, 0.5, 0], ["Sb", "1c", 0.5, 0.5, 0.5], ["Sb", "1d", 0, 0, 0.5], ["Sb", "2g", 0, 0.5, 0.8729]]}}, "values": {"formation_energy_eV_per_atom": -0.663, "energy_above_hull_meV_per_atom": 27, "cohesive_energy_eV_per_atom": 4.64, "band_gap_eV": 0.0, "states_at_fermi_level_per_eV_per_atom": 0.55, "unenhanced_sommerfeld_coefficient_mJ_per_K2_per_mol_of_atoms": 1.3, "density_g_per_cm3": 10.24, "volume_Å3_per_atom": 23.44, "magnetic_order": "none", "formation_energy_with_spin_orbit_eV_per_atom": -0.651, "band_gap_with_spin_orbit_eV": 0.0, "states_at_fermi_level_with_spin_orbit_per_eV_per_atom": 0.56, "dimensions_of_bonding": 3, "is_polar": false, "nearest_neighbours_Å": {"Ir–Sb": 2.67, "Pd–Sb": 2.71, "Ba–Ir": 3.52}, "neighbours": {"Ba": "7 Ir (2 at 3.52, 4 at 3.63 and 1 at 3.84 Å), 2 Pd at 3.52 Å and 8 Sb (4 at 3.53 and 4 at 3.59 Å) [1 more Sb at 3.93 Å]", "Ir1": "4 Sb at 2.71 Å, 4 Pd at 3.35 Å and 4 Ba at 3.52 Å", "Ir2": "5 Sb at 2.67 Å and 5 Ba (4 at 3.63 and 1 at 3.84 Å)", "Pd": "4 Sb at 2.71 Å, 4 Ir at 3.35 Å and 4 Ba at 3.52 Å", "Sb1 and Sb2": "4 Ir at 2.67 Å, 4 Sb at 3.35 Å and 4 Ba at 3.53 Å", "Sb3": "3 Ir (1 at 2.67 and 2 at 2.71 Å), 2 Pd at 2.71 Å and 4 Ba at 3.59 Å [1 more Ba at 3.93 Å]"}, "lowest_mixture_of_other_formulas": [{"formula": "IrSb2", "space_group": "P2_1/c", "share_of_atoms": 0.3, "formation_energy_eV_per_atom": -0.434, "structure_is_from": "the Materials Project"}, {"formula": "Ba3Pd4Sb4", "space_group": "C2/m", "share_of_atoms": 0.275, "formation_energy_eV_per_atom": -0.961, "structure_is_from": "Alexandria"}, {"formula": "Ba5Sb4", "space_group": "Cmce", "share_of_atoms": 0.225, "formation_energy_eV_per_atom": -1.313, "structure_is_from": "the Materials Project"}, {"formula": "Ir", "share_of_atoms": 0.2}], "energy_above_that_mixture_meV_per_atom": 27}, "notes_on_the_results": {"notes": ["The formation energy is relative to bcc Ba, fcc Ir, fcc Pd (ferromagnetic in r²SCAN, unlike the real metal; the moments lower that metal by about 10 meV per Pd atom) and rhombohedral Sb.", "No lower state came from starting with parallel or opposed spins. The first, coarse run had moments, which died in the relaxation."]}, "run_times": {"relaxation_and_ground_state": ["The learned potential PET-MAD, first guess at the structure, which DFT may not use (10 atoms): 11 s on 4 vCPUs (AMD EPYC).", "Our DFT code, r²SCAN single point, 6 runs (10 atoms): from 13 s (144 k-points, light settings) to 32 s (384 k-points) on 4 vCPUs (AMD EPYC), summing to 2.3 min.", "Our DFT code, r²SCAN single point, 3 runs (20 atoms, 72 k-points, spin-polarised, light settings): 22 to 35 s each on 16 vCPUs (AMD EPYC), summing to 84 s.", "Our DFT code, r²SCAN relaxation, 3 runs (10 atoms): from 16 s (384 k-points, 4 steps) to 28 s (192 k-points, spin-polarised, 5 steps) on 16 vCPUs (AMD EPYC), summing to 66 s.", "Our DFT code, r²SCAN single point with band energies (10 atoms, 196 k-points, bands at 121 k-points): 18 s on 16 vCPUs (AMD EPYC).", "Our DFT code, r²SCAN single point with density of states (10 atoms, 72 k-points, 576-point k-mesh for the density of states): 28 s on 4 vCPUs (AMD EPYC).", "Our DFT code, r²SCAN+SOC single point with density of states (10 atoms, 72 k-points, 576-point k-mesh for the density of states): 35 s on 16 vCPUs (AMD EPYC).", "Together these used 66 vCPU-minutes."]}}